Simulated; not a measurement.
{"material": "amorphous SiO₂/largely crystalline HfO₂ with an oxide layer of 50% Ce and 50% Yb, at 3.6×10¹⁴ cations/cm²", "family": "thinner and thicker dipole layers between amorphous silica and largely crystalline hafnia", "design": {"dopant": "Ce", "codopant": "Yb", "share": 50, "cations": 4}, "added_cations_1e14_per_cm2": {"Ce": 1.81, "Yb": 1.81}, "method": "Learned potentials made this structure. NEP89 quenched the two films, and PET-MAD relaxed them, and then, with every mass set to 25 u, melted the middle of the stack at 5000 K, held it at 3200 K for 4.5 ps, cooled it to 1400 K in 9 ps and then to 100 K, and relaxed it. r²SCAN in VASP at 420 eV (PAW, Γ point, dipole correction) then relaxed it for up to 12 steps, towards 0.12 eV/Å. Atoms tagged 0 stayed where the potentials put them, and those tagged 2 moved as one body. A threshold shift is the vacuum step of a blank, which is the same stack with a layer of HfO₂, less this stack's. The learned potential is poor for open 4f shells, so it melted Lu in place of Yb, and only the DFT relaxation tells the two apart. There Yb is trivalent, with its 4f electrons held in the core, so their levels are left out of the gap. Our DFT code has no PAW file of Eu, Gd or Yb with 4f in the core, so VASP calculated these cells. The undoped ones are our DFT code's. The blank's layer has as many cations as this one. What HSE06 adds to the blank is taken from a blank with eight. No cell was tested for whether bonds still join the silica to the hafnia.", "check_against_measurements": "At this dose the method failed its check. With La, Al and Y, mean shifts from the blank were 0.165 V off, where predicting no shift gives 0.166, though the three came out in the measured order. From the stack with no layer, which wasn't the check's zero, they were 0.05 V off. The measured values were interpolated or scaled from other doses, and the other elements and quantities are unchecked at this one. No measured shift was compared for Ce. No measured shift was compared for Yb.", "limits": "There is no silicon channel, gate metal or fixed charge, and the layer was put at the interface by hand. The potentials have no explicit long-range electrostatics. PET-MAD's energies favour large dipoles more than r²SCAN's do, so it probably exaggerates differences between layers. The slab's free faces can set its gap. The melt's height is fixed by an assumed volume for each oxide, which the added thickness mostly repeats.", "note": "This is one small glass. Its step scatters from glass to glass by 0.6 to 1.2 V, depending on the layer, so only the mean of many is a prediction. A state's shares are of its weight inside VASP's PAW spheres, and another division would give other shares.", "zero_of_the_shifts": "The blank only adds HfO₂ to HfO₂, which should shift nothing, yet its vacuum step lies 0.21 ± 0.05 V from that of the stack with no layer, for an unknown cause. So the zero of these shifts is unsure by about that much, and those from the blank were mostly more negative than the measured ones.", "threshold_shift_of_all_cells_V": {"mean": -0.228, "standard_error": 0.074, "cells": 122, "mean_from_the_stack_with_no_layer": -0.015}, "r2SCAN": {"vacuum_step_hafnia_less_silica_eV": -1.257, "slab_gap_eV": 1.533, "highest_filled_state_shares": {"O": 0.91, "Si": 0.0, "Hf": 0.02, "Ce": 0.04, "Yb": 0.03}, "lowest_empty_state_shares": {"O": 0.01, "Si": 0.0, "Hf": 0.0, "Ce": 0.99, "Yb": 0.0}, "threshold_shift_V": -0.285, "largest_force_left_eV_per_angstrom": 0.146, "dopants": {"Ce": {"effective_coordination_number": 4.54, "oxygen_bond_angstrom": 2.218, "share_of_its_oxygens_on_Si": 0.36, "share_of_its_oxygens_on_Hf": 0.82}, "Yb": {"effective_coordination_number": 4.96, "oxygen_bond_angstrom": 2.168, "share_of_its_oxygens_on_Si": 0.5, "share_of_its_oxygens_on_Hf": 0.62}}, "Si_O_Si_bridges": 42, "oxygens_on_one_Si": 12, "O_O_bonds": 0}, "structure_from_the_learned_potentials": {"cell_angstrom": [10.5, 10.5, 28.0], "elements": "O Si Si Si O O O Si O O O O O O O Si O O Si Si O O Si O O Si O O Si O Si O Si O Si O O O Si O O O O O Si Si O O O Si O O O O Si O O Si O O O O O Si O Si O Si Si Si O O O O O Hf O Hf O O Hf Hf Hf Hf Hf O O O Hf O O O O Hf O Hf O O O O O O O O O O O O O Hf O Hf Hf O Hf Hf O O O O Hf Hf O O O Hf O O Hf O Hf Hf Hf O O O Hf O O O O Hf O O Ce O Ce O Yb O Yb O O O O", "tags": "11101010011010101100010010001110100001111110111101101010100001010011101011112111111121212122222122121222122212212221111121112221112222112212212111111111111", "positions_angstrom": [[8.8, 9.408, 13.379], [7.674, 7.578, 11.331], [2.815, 8.543, 11.088], [6.634, 8.382, 7.495], [4.838, 0.065, 12.816], [3.826, 2.789, 8.81], [7.769, 7.097, 12.896], [9.465, 2.589, 8.263], [0.504, 2.255, 7.799], [10.358, 7.194, 13.554], [1.468, 7.998, 10.228], [0.215, 10.23, 7.757], [6.691, 8.873, 11.44], [9.564, 5.928, 6.076], [9.8, 0.936, 12.165], [0.152, 10.073, 6.121], [7.214, 3.077, 16.831], [6.332, 2.125, 12.58], [8.408, 1.641, 5.826], [4.251, 2.934, 7.27], [5.741, 6.997, 7.497], [5.756, 0.557, 10.402], [5.97, 5.375, 7.418], [7.142, 5.053, 6.354], [6.519, 6.543, 10.77], [5.689, 0.572, 6.088], [8.088, 7.968, 6.952], [10.138, 7.206, 8.386], [10.395, 1.829, 10.943], [1.892, 4.948, 12.904], [6.284, 4.966, 10.424], [8.391, 1.663, 7.461], [3.706, 3.405, 10.294], [6.766, 9.087, 8.937], [2.854, 0.858, 6.134], [1.548, 0.157, 5.462], [4.211, 0.313, 5.418], [1.032, 1.034, 10.01], [0.072, 7.146, 9.98], [7.249, 4.194, 11.469], [4.719, 4.637, 10.593], [8.449, 1.016, 14.701], [2.274, 4.088, 10.372], [4.683, 4.481, 6.971], [8.959, 7.82, 13.812], [5.764, 9.454, 10.205], [5.267, 4.629, 13.11], [9.274, 2.257, 9.835], [3.076, 2.492, 6.209], [6.554, 3.695, 12.903], [0.321, 5.706, 10.714], [6.43, 4.784, 8.854], [9.127, 7.687, 10.656], [9.149, 4.119, 7.866], [6.502, 4.012, 15.745], [2.651, 0.53, 7.744], [2.322, 9.848, 11.877], [9.586, 7.378, 6.853], [9.504, 0.503, 5.428], [8.792, 3.213, 5.427], [6.974, 1.133, 5.238], [3.991, 2.209, 11.355], [6.045, 9.573, 6.582], [5.236, 1.236, 11.793], [5.433, 1.809, 7.125], [8.686, 4.574, 6.373], [0.347, 3.18, 11.695], [9.552, 0.35, 13.667], [1.208, 4.545, 11.503], [1.196, 0.878, 8.378], [7.345, 3.835, 14.32], [10.424, 8.464, 5.955], [3.038, 7.971, 16.906], [2.72, 0.477, 16.185], [4.607, 2.532, 18.822], [4.908, 6.88, 16.358], [10.216, 1.29, 20.947], [3.261, 3.992, 18.585], [4.999, 7.919, 19.129], [8.959, 2.053, 18.936], [3.269, 8.943, 18.68], [0.068, 0.556, 18.98], [8.699, 7.249, 17.227], [6.519, 9.305, 18.61], [6.716, 5.069, 22.336], [9.453, 5.561, 17.814], [4.967, 9.021, 22.7], [4.967, 3.433, 15.675], [4.967, 7.653, 21.23], [1.742, 7.583, 19.162], [3.212, 3.819, 20.75], [6.716, 6.537, 20.941], [10.219, 3.818, 20.753], [10.215, 5.068, 22.339], [3.214, 1.29, 20.945], [8.591, 1.672, 16.669], [4.963, 3.772, 22.701], [1.468, 9.018, 22.702], [2.835, 3.096, 16.84], [10.215, 6.538, 20.946], [4.701, 10.366, 18.212], [1.468, 3.771, 22.713], [1.465, 0.961, 22.762], [8.466, 0.964, 22.761], [8.385, 7.873, 15.314], [8.462, 6.216, 22.759], [6.723, 3.817, 20.753], [4.967, 0.962, 22.754], [3.793, 5.636, 17.641], [4.966, 2.403, 21.229], [6.723, 9.066, 20.747], [1.162, 9.708, 16.224], [1.465, 7.653, 21.227], [1.465, 6.214, 22.76], [8.466, 7.655, 21.228], [10.176, 3.778, 18.461], [1.651, 10.102, 18.336], [0.155, 7.873, 16.832], [5.264, 0.668, 15.46], [10.124, 2.928, 16.737], [10.216, 10.315, 22.333], [1.577, 6.486, 17.441], [2.753, 2.408, 14.008], [5.399, 8.086, 14.657], [3.218, 6.538, 20.945], [6.718, 10.318, 22.332], [10.218, 9.067, 20.746], [9.984, 0.136, 17.138], [4.268, 1.536, 16.965], [8.301, 8.152, 18.948], [1.465, 2.406, 21.236], [8.468, 2.407, 21.234], [3.215, 10.314, 22.332], [8.471, 3.772, 22.711], [7.314, 0.092, 17.254], [6.501, 8.099, 17.008], [3.215, 5.067, 22.337], [6.719, 1.289, 20.942], [3.938, 6.05, 14.74], [4.968, 6.215, 22.763], [8.469, 9.021, 22.703], [3.076, 4.076, 14.986], [3.215, 9.066, 20.745], [1.403, 4.837, 18.63], [6.653, 9.764, 15.088], [4.232, 8.84, 10.205], [2.836, 0.329, 13.753], [3.277, 7.39, 12.17], [5.118, 6.725, 13.019], [1.657, 5.467, 15.68], [1.856, 6.875, 13.924], [0.413, 0.247, 14.52], [2.126, 8.885, 14.632], [1.197, 2.234, 19.13], [6.469, 5.581, 16.199]]}, "structure_after_r2SCAN": {"cell_angstrom": [10.5, 10.5, 28.0], "elements": "O Si Si Si O O O Si O O O O O O O Si O O Si Si O O Si O O Si O O Si O Si O Si O Si O O O Si O O O O O Si Si O O O Si O O O O Si O O Si O O O O O Si O Si O Si Si Si O O O O O Hf O Hf O O Hf Hf Hf Hf Hf O O O Hf O O O O Hf O Hf O O O O O O O O O O O O O Hf O Hf Hf O Hf Hf O O O O Hf Hf O O O Hf O O Hf O Hf Hf Hf O O O Hf O O O O Hf O O Ce O Ce O Yb O Yb O O O O", "tags": "11101010011010101100010010001110100001111110111101101010100001010011101011112111111121212122222122121222122212212221111121112221112222112212212111111111111", "positions_angstrom": [[8.752, 9.503, 13.359], [7.65, 7.605, 11.276], [2.8, 8.628, 11.003], [6.634, 8.382, 7.495], [4.906, 0.092, 12.792], [3.826, 2.789, 8.81], [7.75, 7.161, 12.85], [9.465, 2.589, 8.263], [0.504, 2.255, 7.799], [10.348, 7.332, 13.408], [1.442, 8.094, 10.174], [0.215, 10.23, 7.757], [6.626, 8.872, 11.42], [9.564, 5.928, 6.076], [9.768, 0.992, 12.112], [0.152, 10.073, 6.121], [6.909, 3.03, 16.738], [6.322, 2.228, 12.504], [8.408, 1.641, 5.826], [4.251, 2.934, 7.27], [5.741, 6.997, 7.497], [5.8, 0.598, 10.369], [5.97, 5.375, 7.418], [7.142, 5.053, 6.354], [6.514, 6.557, 10.719], [5.689, 0.572, 6.088], [8.088, 7.968, 6.952], [10.138, 7.206, 8.386], [10.388, 1.884, 10.915], [1.859, 5.024, 12.908], [6.319, 4.964, 10.422], [8.391, 1.663, 7.461], [3.708, 3.381, 10.3], [6.766, 9.087, 8.937], [2.854, 0.858, 6.134], [1.548, 0.157, 5.462], [4.211, 0.313, 5.418], [1.028, 1.076, 10.003], [0.065, 7.206, 9.967], [7.374, 4.236, 11.417], [4.781, 4.544, 10.608], [8.415, 1.153, 14.612], [2.308, 4.125, 10.402], [4.683, 4.481, 6.971], [8.939, 7.9, 13.745], [5.749, 9.495, 10.167], [5.439, 4.828, 13.015], [9.25, 2.279, 9.826], [3.076, 2.492, 6.209], [6.637, 3.782, 12.842], [0.359, 5.78, 10.706], [6.43, 4.784, 8.854], [9.111, 7.742, 10.624], [9.149, 4.119, 7.866], [6.354, 4.053, 15.62], [2.651, 0.53, 7.744], [2.346, 9.942, 11.796], [9.586, 7.378, 6.853], [9.504, 0.503, 5.428], [8.792, 3.213, 5.427], [6.974, 1.133, 5.238], [3.95, 2.16, 11.35], [6.045, 9.573, 6.582], [5.265, 1.268, 11.76], [5.433, 1.809, 7.125], [8.686, 4.574, 6.373], [0.327, 3.246, 11.656], [9.514, 0.45, 13.613], [1.209, 4.6, 11.49], [1.196, 0.878, 8.378], [7.355, 3.84, 14.304], [10.424, 8.464, 5.955], [3.111, 8.189, 16.812], [2.728, 0.637, 16.075], [4.497, 2.759, 18.656], [4.886, 6.982, 16.267], [10.179, 1.579, 20.797], [3.068, 4.127, 18.441], [4.954, 8.175, 19.013], [8.916, 2.299, 18.798], [3.272, 9.232, 18.541], [0.066, 0.846, 18.857], [8.695, 7.5, 17.184], [6.491, 9.483, 18.472], [6.679, 5.358, 22.186], [9.099, 5.749, 17.829], [4.93, 9.31, 22.55], [4.817, 3.507, 15.422], [4.931, 7.942, 21.08], [1.748, 7.859, 19.024], [3.175, 4.107, 20.6], [6.679, 6.826, 20.791], [10.182, 4.107, 20.603], [10.179, 5.356, 22.188], [3.177, 1.578, 20.794], [8.515, 1.877, 16.553], [4.926, 4.06, 22.55], [1.432, 9.306, 22.552], [2.734, 3.251, 16.686], [10.178, 6.826, 20.795], [4.735, 10.598, 18.048], [1.431, 4.06, 22.562], [1.428, 1.249, 22.612], [8.429, 1.253, 22.611], [8.368, 7.912, 15.241], [8.425, 6.504, 22.609], [6.686, 4.105, 20.602], [4.93, 1.251, 22.604], [3.684, 5.783, 17.539], [4.93, 2.692, 21.079], [6.686, 9.355, 20.596], [1.134, 9.924, 16.141], [1.428, 7.941, 21.077], [1.428, 6.503, 22.609], [8.43, 7.943, 21.078], [10.039, 4.079, 18.323], [1.62, 10.358, 18.238], [0.149, 8.089, 16.776], [5.257, 0.813, 15.336], [9.917, 3.262, 16.585], [10.179, 10.603, 22.183], [1.664, 6.754, 17.327], [2.626, 2.528, 13.919], [5.361, 8.205, 14.613], [3.181, 6.827, 20.795], [6.681, 10.606, 22.182], [10.181, 9.356, 20.596], [9.996, 0.448, 17.021], [4.27, 1.776, 16.803], [8.298, 8.447, 18.876], [1.428, 2.694, 21.086], [8.431, 2.696, 21.084], [3.178, 10.603, 22.181], [8.434, 4.061, 22.561], [7.355, 0.183, 17.075], [6.511, 8.176, 16.947], [3.178, 5.355, 22.186], [6.683, 1.577, 20.792], [3.887, 6.163, 14.632], [4.931, 6.503, 22.612], [8.432, 9.31, 22.553], [2.905, 4.227, 14.856], [3.178, 9.355, 20.595], [1.26, 5.115, 18.422], [6.623, 9.894, 14.958], [4.209, 8.913, 10.108], [2.838, 0.453, 13.664], [3.253, 7.476, 12.083], [5.122, 6.866, 12.961], [1.581, 5.715, 15.574], [1.839, 7.042, 13.82], [0.384, 0.368, 14.445], [2.063, 9.025, 14.579], [1.183, 2.541, 18.987], [6.302, 5.605, 16.068]]}, "run_times": ["melt and quench of 2 cells with the learned potential PET-MAD, 64 runs (155 atoms): 1,972 to 4,486 s each on 4 vCPUs (AMD EPYC, Intel Xeon).", "r²SCAN relaxation in VASP, 128 runs (155 atoms): 1,279 to 12,850 s each on 16 vCPUs (AMD EPYC, Intel Xeon).", "HSE06 single point in VASP, 4 runs (155 atoms): 1,274 to 2,523 s each on 16 vCPUs (AMD EPYC, Intel Xeon)."]}